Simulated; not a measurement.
{"formula": "Ba2MnGe2O7", "space_group": "P-42_1m", "property": "infrared spectrum", "method": {"name": "r²SCAN+U (U = 1.7 eV on Mn), from the harmonic vibrations at Γ and the Born charges, with those charges from Berry phases, and with the electronic permittivity in HSE06", "program": "dft", "known_error": "In our tests of r²SCAN on 200 measured infrared and Raman lines of 41 crystals, half of the frequencies were within 1.6% and nine in ten within 7%, soft ones worst, but no intensity was compared with a measurement; none of those tests was on a magnet."}, "notes": ["In our tests HSE06's electronic permittivity was 5% below the measured one in MnO, and 7 to 25% below PBEsol+U's in four oxides.", "By symmetry, the optical modes are 10A1 + 7B1, seen in Raman spectra alone; 10B2 + 18E, seen in both Raman and infrared spectra; and 6A2, seen in neither.", "Only a few kinds of bond are examined in naming a mode's motion, so it may also stretch others.", "The lines are at their harmonic, transverse frequencies. Stability away from Γ wasn't calculated. Intensities are areas, averaged over directions and for a mole of the formula as it's written. A relative one has the largest as 100, and is null where symmetry forbids the line. Brackets give the direction of the field that is absorbed. Only the main shares of the kinetic energy are given.", "The remaining notes are on the crystal's structure and ground state.", "In our tests on oxides of divalent Mn or Ni, the gap in r²SCAN with a U was mostly too narrow, by up to 1.8 eV.", "r²SCAN+U can choose the wrong magnetic order, or give one to a crystal that really has none."], "caution": "Some of these results are doubtful; see the notes after them.", "values": {"infrared_active_lines": 28, "strongest_line_cm-1": 306, "its_intensity_km_per_mol": 1499, "total_intensity_km_per_mol": 6231, "highest_polar_longitudinal_frequency_cm-1": 853, "lines": [{"frequency_cm-1": 54, "symmetry": "B1", "relative_intensity": null, "raman_active": true, "kinetic_energy": "Ba 90%"}, {"frequency_cm-1": 63, "symmetry": "E (⊥ c)", "relative_intensity": 0, "raman_active": true, "kinetic_energy": "Ba 58%, O 23%"}, {"frequency_cm-1": 82, "symmetry": "A2", "relative_intensity": null, "raman_active": false, "kinetic_energy": "Ba 84%"}, {"frequency_cm-1": 86, "symmetry": "A1", "relative_intensity": null, "raman_active": true, "kinetic_energy": "Ba 99%"}, {"frequency_cm-1": 93, "symmetry": "E (⊥ c)", "relative_intensity": 2, "raman_active": true, "kinetic_energy": "Ba 77%"}, {"frequency_cm-1": 97, "symmetry": "E (⊥ c)", "relative_intensity": 9, "raman_active": true, "kinetic_energy": "Ba 41%, O 26%, Ge 18%"}, {"frequency_cm-1": 105, "symmetry": "A1", "relative_intensity": null, "raman_active": true, "kinetic_energy": "Ba 82%"}, {"frequency_cm-1": 108, "symmetry": "E (⊥ c)", "relative_intensity": 0, "raman_active": true, "kinetic_energy": "Ge 40%, Ba 27%, Mn 17%"}, {"frequency_cm-1": 109, "symmetry": "B1", "relative_intensity": null, "raman_active": true, "kinetic_energy": "Mn 39%, Ge 28%, O 23%"}, {"frequency_cm-1": 120, "symmetry": "B1", "relative_intensity": null, "raman_active": true, "kinetic_energy": "O 48%, Mn 38%"}, {"frequency_cm-1": 121, "symmetry": "A2", "relative_intensity": null, "raman_active": false, "kinetic_energy": "O 46%, Ge 40%", "motion": "turns Ge₂O₇ groups"}, {"frequency_cm-1": 122, "symmetry": "B2 (∥ c)", "relative_intensity": 7, "raman_active": true, "kinetic_energy": "Ba 60%, Mn 26%"}, {"frequency_cm-1": 142, "symmetry": "B2 (∥ c)", "relative_intensity": 0, "raman_active": true, "kinetic_energy": "Ba 48%, Mn 39%"}, {"frequency_cm-1": 142, "symmetry": "A1", "relative_intensity": null, "raman_active": true, "kinetic_energy": "Ge 61%, O 35%", "motion": "shifts Ge₂O₇ groups"}, {"frequency_cm-1": 142, "symmetry": "E (⊥ c)", "relative_intensity": 4, "raman_active": true, "kinetic_energy": "O 76%, Ge 21%"}, {"frequency_cm-1": 152, "symmetry": "E (⊥ c)", "relative_intensity": 4, "raman_active": true, "kinetic_energy": "Ba 42%, O 29%, Ge 26%"}, {"frequency_cm-1": 167, "symmetry": "B2 (∥ c)", "relative_intensity": 12, "raman_active": true, "kinetic_energy": "Ba 41%, Ge 30%, O 17%"}, {"frequency_cm-1": 170, "symmetry": "E (⊥ c)", "relative_intensity": 8, "raman_active": true, "kinetic_energy": "O 61%, Mn 27%"}, {"frequency_cm-1": 193, "symmetry": "A1", "relative_intensity": null, "raman_active": true, "kinetic_energy": "O 56%, Ge 30%", "motion": "bends Ge₂O₇ groups"}, {"frequency_cm-1": 204, "symmetry": "A2", "relative_intensity": null, "raman_active": false, "kinetic_energy": "O 99%", "motion": "bends Ge₂O₇ groups"}, {"frequency_cm-1": 216, "symmetry": "B2 (∥ c)", "relative_intensity": 0, "raman_active": true, "kinetic_energy": "O 55%, Ge 43%", "motion": "bends Ge₂O₇ groups"}, {"frequency_cm-1": 220, "symmetry": "B1", "relative_intensity": null, "raman_active": true, "kinetic_energy": "O 98%", "motion": "bends Ge₂O₇ groups"}, {"frequency_cm-1": 221, "symmetry": "E (⊥ c)", "relative_intensity": 9, "raman_active": true, "kinetic_energy": "Mn 58%, O 21%, Ge 20%"}, {"frequency_cm-1": 241, "symmetry": "A1", "relative_intensity": null, "raman_active": true, "kinetic_energy": "O 97%", "motion": "bends Ge₂O₇ groups"}, {"frequency_cm-1": 245, "symmetry": "E (⊥ c)", "relative_intensity": 1, "raman_active": true, "kinetic_energy": "O 88%", "motion": "bends Ge₂O₇ groups"}, {"frequency_cm-1": 267, "symmetry": "E (⊥ c)", "relative_intensity": 2, "raman_active": true, "kinetic_energy": "O 73%, Mn 20%", "motion": "bends Ge₂O₇ groups"}, {"frequency_cm-1": 271, "symmetry": "B2 (∥ c)", "relative_intensity": 0, "raman_active": true, "kinetic_energy": "O 79%, Ge 18%", "motion": "bends Ge₂O₇ groups"}, {"frequency_cm-1": 296, "symmetry": "A2", "relative_intensity": null, "raman_active": false, "kinetic_energy": "O 60%, Ge 39%", "motion": "bends Ge₂O₇ groups"}, {"frequency_cm-1": 298, "symmetry": "B1", "relative_intensity": null, "raman_active": true, "kinetic_energy": "O 65%, Ge 34%", "motion": "bends Ge₂O₇ groups"}, {"frequency_cm-1": 306, "symmetry": "E (⊥ c)", "relative_intensity": 100, "raman_active": true, "kinetic_energy": "O 74%, Ge 25%", "motion": "bends Ge₂O₇ groups"}, {"frequency_cm-1": 357, "symmetry": "A1", "relative_intensity": null, "raman_active": true, "kinetic_energy": "O 66%, Ge 34%", "motion": "bends Ge₂O₇ groups"}, {"frequency_cm-1": 370, "symmetry": "B1", "relative_intensity": null, "raman_active": true, "kinetic_energy": "O 79%, Mn 18%", "motion": "bends Ge₂O₇ groups"}, {"frequency_cm-1": 383, "symmetry": "E (⊥ c)", "relative_intensity": 7, "raman_active": true, "kinetic_energy": "O 92%", "motion": "bends Ge₂O₇ groups"}, {"frequency_cm-1": 393, "symmetry": "B2 (∥ c)", "relative_intensity": 6, "raman_active": true, "kinetic_energy": "O 91%", "motion": "bends Ge₂O₇ groups"}, {"frequency_cm-1": 408, "symmetry": "E (⊥ c)", "relative_intensity": 5, "raman_active": true, "kinetic_energy": "O 69%, Mn 18%", "motion": "stretches Mn–O"}, {"frequency_cm-1": 412, "symmetry": "A2", "relative_intensity": null, "raman_active": false, "kinetic_energy": "O 99%", "motion": "bends Ge₂O₇ groups"}, {"frequency_cm-1": 433, "symmetry": "A1", "relative_intensity": null, "raman_active": true, "kinetic_energy": "O 81%, Ge 19%"}, {"frequency_cm-1": 446, "symmetry": "B2 (∥ c)", "relative_intensity": 18, "raman_active": true, "kinetic_energy": "O 73%, Ge 22%", "motion": "bends Ge₂O₇ groups"}, {"frequency_cm-1": 455, "symmetry": "E (⊥ c)", "relative_intensity": 0, "raman_active": true, "kinetic_energy": "O 77%", "motion": "bends Ge₂O₇ groups"}, {"frequency_cm-1": 480, "symmetry": "B2 (∥ c)", "relative_intensity": 25, "raman_active": true, "kinetic_energy": "O 72%, Ge 27%", "motion": "stretches Ge–O symmetrically"}, {"frequency_cm-1": 491, "symmetry": "A1", "relative_intensity": null, "raman_active": true, "kinetic_energy": "O 79%, Ge 21%"}, {"frequency_cm-1": 696, "symmetry": "E (⊥ c)", "relative_intensity": 81, "raman_active": true, "kinetic_energy": "O 91%", "motion": "stretches Ge–O"}, {"frequency_cm-1": 700, "symmetry": "E (⊥ c)", "relative_intensity": 40, "raman_active": true, "kinetic_energy": "O 82%, Ge 18%", "motion": "stretches Ge–O antisymmetrically"}, {"frequency_cm-1": 704, "symmetry": "B1", "relative_intensity": null, "raman_active": true, "kinetic_energy": "O 83%, Ge 17%", "motion": "stretches Ge–O antisymmetrically"}, {"frequency_cm-1": 755, "symmetry": "B2 (∥ c)", "relative_intensity": 2, "raman_active": true, "kinetic_energy": "O 92%", "motion": "stretches Ge–O"}, {"frequency_cm-1": 760, "symmetry": "E (⊥ c)", "relative_intensity": 0, "raman_active": true, "kinetic_energy": "O 81%, Ge 19%", "motion": "stretches Ge–O antisymmetrically"}, {"frequency_cm-1": 762, "symmetry": "A1", "relative_intensity": null, "raman_active": true, "kinetic_energy": "O 96%", "motion": "stretches Ge–O symmetrically"}, {"frequency_cm-1": 763, "symmetry": "B2 (∥ c)", "relative_intensity": 57, "raman_active": true, "kinetic_energy": "O 82%, Ge 18%", "motion": "stretches Ge–O"}, {"frequency_cm-1": 767, "symmetry": "A2", "relative_intensity": null, "raman_active": false, "kinetic_energy": "O 83%, Ge 17%", "motion": "stretches Ge–O antisymmetrically"}, {"frequency_cm-1": 774, "symmetry": "A1", "relative_intensity": null, "raman_active": true, "kinetic_energy": "O 80%, Ge 20%", "motion": "stretches Ge–O antisymmetrically"}, {"frequency_cm-1": 843, "symmetry": "E (⊥ c)", "relative_intensity": 14, "raman_active": true, "kinetic_energy": "O 96%", "motion": "stretches Ge–O antisymmetrically"}]}, "structure": {"cell": {"a": 8.522, "c": 5.531}, "sites": [["Ba", "4e", 0.1656, 0.6656, 0.4922], ["Mn", "2a", 0, 0, 0], ["Ge", "4e", 0.361, 0.861, 0.0448], ["O", "2c", 0, 0.5, 0.8372], ["O", "4e", 0.3618, 0.8618, 0.7329], ["O", "8f", 0.0784, 0.1891, 0.8062]], "relaxed_in": "r²SCAN+U (U = 1.7 eV on Mn)", "starting_structure": "a calculated one from the Materials Project"}, "ground_state": {"method": "r²SCAN+U", "program": "dft", "energy_above_hull_meV_per_atom": 0, "magnetic_order": "antiferromagnetic"}, "notes_on_the_results": {"notes": ["The second strongest line, at 696 cm⁻¹, is 81% as strong as the strongest, so a small error could make them change places.", "The Born charges, as means over directions and each element's atoms, are 2.65 for Ba, 2.11 for Mn, 3.00 for Ge and −1.92 for O. A line's dipole needn't follow from the mean Born charges, since their principal values run from 1.42 to 2.45 for Mn and from −3.10 to −1.42 for O."]}, "run_times": {"this_property": ["r²SCAN+U finite-difference Γ-point phonons with their ground state (24 atoms, 54 k-points, spin-polarised): 23 min on 16 vCPUs (Intel Xeon).", "r²SCAN+U single point with Berry-phase polarisation, 24 runs (24 atoms, 96 k-points, spin-polarised): 24 to 69 s each on 16 vCPUs, summing to 16 min.", "HSE06 single point (24 atoms, 12 k-points, spin-polarised): 29 s on 16 vCPUs (AMD EPYC).", "HSE06 DFPT permittivity and Born charges with their ground state (24 atoms, 12 k-points, further k-points of its own for the field's response, spin-polarised): 6.7 min on 32 vCPUs (Intel Xeon).", "Together these used 14 vCPU-hours."]}}